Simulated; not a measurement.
{"title": "The resistivity that dilute B adds to NiSi2", "method": "Plane-wave PAW DFT in our DFT code, at 570 eV with a Fermi–Dirac smearing of 0.1 eV. In a small cell of 81 sites, r²SCAN relaxed each defect from one or more shaken starts with no symmetry, and the lowest end was searched for lower electronic and magnetic states in each functional but LAK, which is run without spin, and only where r²SCAN finds no moment. A moment that gains under 0.01 eV is dropped. That form, and up to two within 0.2 eV of it, were then relaxed with their symmetry held in a large cell of 192 sites at the crystal's own lattice, which chose between them. The resistivity is that of a lone defect in the infinite metal, to all orders in the large cell's self-consistent potential (on 3×3×3 k-points), and is averaged over its equivalent sites and orientations. One at.% is one defect for each 100 of the crystal's atoms. PBEsol, RPBE and LAK take the same structure, scaled to their own volume of the crystal. It's the cold, dilute limit, with no phonons, clusters or Kondo effect, and with no spin–orbit coupling unless that is named.", "our tests": "In our r²SCAN tests on about ten symmetric defects in six good metals, a denser mesh or a smearing of 0.04 eV changed the resistivity by at most 2%, and a cell of half the size by at most 4% (or 5% for one very weak scatterer). On 28 impurities' places, about twice as many fresh starts of the same kinds found nothing lower by more than about 0.01 eV, but other kinds of start often did. The functionals' spread is no bound on the error. Every guest between the sites also had a separate search, which began with it in a host atom's place. That found a lower form for about one in twelve, all in compounds, and their records give that form or tell of it. About half of all the guests between the sites also had a wider search in VASP, which led to a form lower than ours for about 4% of them, so some of the rest probably have one too. Where H, B, C, N, O, F, P, S, Cl or Ar stands for a host atom, it was also searched from farther off that site. That found a lower form or pair at about one site in five, as their records say. Other guests had that search only in a few roomy hosts. About 600 of the searched sites also had a wider search in VASP, which led to a still lower form or pair at about 4% of them, so some of the rest probably have one too.", "lab check": "This method passed its lab check on elemental metals. The main method differed from the measured residual resistivities of 67 solutes and vacancies, in 12 elemental metals, by 30% on average, where our limit for passing is 35%. The 6 vacancies were off by a factor of 1.6 on average (5 too high), and the 12 solutes in cobalt by a factor of 1.6 on average (11 too low). The worst was a magnetic solute, too low by a factor of 4.9 in r²SCAN, but within a quarter in three other functionals. The main method differed from 6 less certain values, among them Ru's only two, by a factor of 2.3 on average. We found no measurement for Rh, Ir or a compound.", "host": {"formula": "NiSi2", "structure": "fluorite", "space group": "Fm-3m (225)", "a, b and c in r²SCAN, Å": [5.386, 5.386, 5.386], "note": "By our own energies silicon separates from this compound before it reaches its exact composition. Even beside silicon, Ni would occupy more than 2% of the Si sites at 400 °C in r²SCAN and RPBE, though not in PBEsol, so the real crystal may never be dilute in its defects."}, "defects": [{"defect": "B between the sites", "the added resistivity in the dilute limit, in µΩ·cm per at.%, as a mean over directions": {"r²SCAN": 9.43, "PBEsol": 8.39, "RPBE": 7.71, "LAK": 9.45}, "the methods' range, as % of their mean": 20, "that resistivity from the small cell, in r²SCAN": {"relaxed": 8.42}, "the relaxed defect, in r²SCAN": {"nearest atoms' distances from it, Å (and those of their sites in the perfect crystal)": ["1 Si at 1.85 (1.32)", "3 Si at 2.21 (2.21)", "3 Ni at 2.24 (2.26)"], "largest move of a host atom, Å": 0.53, "swelling of the crystal at a fixed number of sites, Å³, from the stress": 11.0, "Bader charge, e": -1.34, "host atoms' median Bader charges, e": {"Ni": -0.98, "Si": 0.49}}, "search": {"starts": 8, "of which ended in this form": 1, "next lowest ends, in r²SCAN": [{"eV higher, in the large cell": 0.06, "nearest atoms": {"Si": 4, "Ni": 2}, "shortest distance, Å": 1.92}, {"eV higher, in the large cell": 0.04, "nearest atoms": {"Si": 3, "Ni": 2}, "shortest distance, Å": 1.86}, {"eV higher, in the small cell": 0.09, "nearest atoms": {"Si": 2, "Ni": 1}, "shortest distance, Å": 1.84}]}}, {"defect": "B on the Ni site", "the added resistivity in the dilute limit, in µΩ·cm per at.%, as a mean over directions": {"r²SCAN": 23.0, "PBEsol": 20.6, "RPBE": 18.0, "LAK": 23.7}, "the methods' range, as % of their mean": 27, "that resistivity from the small cell, in r²SCAN": {"relaxed": 22.5, "with the host's atoms left on their sites": 19.4}, "the relaxed defect, in r²SCAN": {"nearest atoms' distances from it, Å (and those of their sites in the perfect crystal)": ["8 Si at 2.29 (2.33)"], "largest move of a host atom, Å": 0.04, "swelling of the crystal at a fixed number of sites, Å³, from the stress": -0.7, "Bader charge, e": -1.0, "host atoms' median Bader charges, e": {"Ni": -0.98, "Si": 0.49}}, "search": {"starts": 6, "of which ended in this form": 6}}, {"defect": "B on the Si site", "the added resistivity in the dilute limit, in µΩ·cm per at.%, as a mean over directions": {"r²SCAN": 1.03, "PBEsol": 0.928, "RPBE": 0.834, "LAK": 1.09}, "the methods' range, as % of their mean": 26, "that resistivity from the small cell, in r²SCAN": {"relaxed": 0.945, "with the host's atoms left on their sites": 1.2}, "the relaxed defect, in r²SCAN": {"nearest atoms' distances from it, Å (and those of their sites in the perfect crystal)": ["4 Ni at 2.27 (2.33)", "6 Si at 2.64 (2.69)"], "largest move of a host atom, Å": 0.06, "swelling of the crystal at a fixed number of sites, Å³, from the stress": -8.9, "Bader charge, e": -0.14, "host atoms' median Bader charges, e": {"Ni": -0.97, "Si": 0.49}}, "search": {"starts": 6, "of which ended in this form": 6}}], "where it sits": {"about": "Each place's energy over the lowest one's, in eV, with any host atom that it replaces returned to the crystal. Vibrations are left out, and this doesn't say how much dissolves. The energies depend on the host's chemical potentials, and are given at the two outer bounds, where one of its own point defects costs nothing. A compound that forms a second phase first can stop an eV or more short of either. A functional is left out if those defects lack it, or if in it they would form by themselves. A place that is lowest at both bounds is lowest at any composition, and otherwise these don't settle it.", "at the bound that is rich in Ni": {"between the sites": {"r²SCAN": 2.43, "PBEsol": 2.01, "RPBE": 1.77}, "on the Ni site": {"r²SCAN": 1.12, "PBEsol": 0.83, "RPBE": 0.74}, "on the Si site": {"r²SCAN": 0.0, "PBEsol": 0.0, "RPBE": 0.0}}, "at the bound that is rich in Si": {"between the sites": {"r²SCAN": 2.82, "PBEsol": 2.6, "RPBE": 2.34}, "on the Ni site": {"r²SCAN": 0.0, "PBEsol": 0.0, "RPBE": 0.0}, "on the Si site": {"r²SCAN": 1.13, "PBEsol": 1.29, "RPBE": 1.23}}, "halfway between those": {"between the sites": {"r²SCAN": 2.07, "PBEsol": 1.89, "RPBE": 1.68}, "on the Ni site": {"r²SCAN": 0.0, "PBEsol": 0.0, "RPBE": 0.0}, "on the Si site": {"r²SCAN": 0.01, "PBEsol": 0.23, "RPBE": 0.24}}}, "series": ["The resistivity of B between the sites in conductors for wiring", "The resistivity of foreign atoms between the sites of NiSi2", "The resistivity of B in place of an atom in conductors for wiring", "The resistivity of foreign atoms on the Ni site of NiSi2", "The resistivity of foreign atoms on the Si site of NiSi2"], "structures, in r²SCAN": {"crystal": {"primitive vectors, Å": [[0.0, 2.6932, 2.6932], [2.6932, 0.0, 2.6932], [2.6932, 2.6932, 0.0]], "atoms, Å": ["Ni 0 0 0", "Si 1.3466 1.3466 1.3466", "Si 4.0397 4.0397 4.0397"], "supercell, in primitive vectors": [[4, 0, 0], [0, 4, 0], [0, 0, 4]]}, "B between the sites": {"place in the crystal, Å": [3.277, 3.277, 3.277], "nearest atoms, from there": ["B 0 0 0", "Si 1.069 1.069 1.069", "Si 0.69 0.69 -1.986", "Si 0.69 -1.986 0.69", "Si -1.986 0.69 0.69", "Ni 2.08 -0.578 -0.578", "Ni -0.578 2.08 -0.578", "Ni -0.578 -0.578 2.08", "Si -1.952 -1.952 0.731", "Si -1.952 0.731 -1.952", "Si 0.731 -1.952 -1.952", "Si -1.953 -1.953 -1.953", "Ni -0.621 -0.621 -3.334", "Ni -0.621 -3.334 -0.621", "Ni -3.334 -0.621 -0.621", "Si 3.513 0.789 0.789", "Si 0.789 3.513 0.789", "Si 0.789 0.789 3.513", "Ni 2.278 2.278 2.278", "Si 0.766 -1.917 3.435", "Si 0.766 3.435 -1.917", "Si -1.917 0.766 3.435", "Si -1.917 3.435 0.766", "Si 3.435 0.766 -1.917", "Si 3.435 -1.917 0.766"]}, "B on the Ni site": {"place in the crystal, Å": [0.0, 0.0, 0.0], "nearest atoms, from there": ["B 0 0 0", "Si 1.323 1.323 1.323", "Si -1.323 -1.323 1.323", "Si -1.323 1.323 -1.323", "Si -1.323 1.323 1.323", "Si 1.323 -1.323 -1.323", "Si 1.323 -1.323 1.323", "Si 1.323 1.323 -1.323", "Si -1.323 -1.323 -1.323", "Ni 2.677 2.677 0", "Ni -2.677 -2.677 0", "Ni 2.677 0 2.677", "Ni 0 -2.677 2.677", "Ni -2.677 0 -2.677", "Ni 0 2.677 -2.677", "Ni 0 2.677 2.677", "Ni -2.677 0 2.677", "Ni -2.677 2.677 0", "Ni 0 -2.677 -2.677", "Ni 2.677 0 -2.677", "Ni 2.677 -2.677 0"]}, "B on the Si site": {"place in the crystal, Å": [1.347, 1.347, 1.347], "nearest atoms, from there": ["B 0 0 0", "Ni -1.312 -1.312 -1.312", "Ni 1.312 1.312 -1.312", "Ni 1.312 -1.312 1.312", "Ni -1.312 1.312 1.312", "Si 0 0 2.636", "Si 0 2.636 0", "Si -2.636 0 0", "Si 2.636 0 0", "Si 0 -2.636 0", "Si 0 0 -2.636", "Si 2.678 2.678 -0.001", "Si -2.678 -2.678 -0.001", "Si 2.678 -0.001 2.678", "Si 0.001 -2.678 2.678", "Si -2.678 -0.001 -2.678", "Si 0.001 2.678 -2.678", "Si -0.001 2.678 2.678", "Si -2.678 0.001 2.678", "Si -2.678 2.678 0.001", "Si -0.001 -2.678 -2.678", "Si 2.678 0.001 -2.678", "Si 2.678 -2.678 0.001"]}}, "run_times": ["r²SCAN relaxation of the perfect crystal in our DFT code (3 atoms): 9 s on 8 vCPUs (AMD EPYC).", "r²SCAN relaxations from several starts, without symmetry, in our DFT code, 3 runs (81 to 82 atoms): 865 to 1,818 s each on 16 vCPUs (AMD EPYC, Intel Xeon).", "r²SCAN relaxation in our DFT code, 5 runs (192 to 193 atoms): 67 to 2,001 s each on 16 vCPUs (Intel Xeon, Intel Xeon 6975P-C).", "r²SCAN search for lower electronic states in our DFT code, 3 runs (81 to 82 atoms): 227 to 534 s each on 16 vCPUs (AMD EPYC, Intel Xeon).", "PBEsol stresses of the perfect crystal, for its volume, in our DFT code (3 atoms): 7 s on 8 vCPUs (AMD EPYC).", "PBEsol search for lower electronic states in our DFT code, 3 runs (81 to 82 atoms): 147 to 200 s each on 16 vCPUs (AMD EPYC 9755, Intel Xeon, Intel Xeon 6975P-C).", "RPBE stresses of the perfect crystal, for its volume, in our DFT code (3 atoms): 7 s on 8 vCPUs (AMD EPYC).", "RPBE search for lower electronic states in our DFT code, 3 runs (81 to 82 atoms): 136 to 247 s each on 16 vCPUs (AMD EPYC, Intel Xeon, Intel Xeon 6975P-C).", "r²SCAN residual resistivity in our DFT code, 8 runs (81 to 193 atoms): 34 to 443 s each on 16 vCPUs (AMD EPYC, AMD EPYC 9755, AMD EPYC 9R45, Intel Xeon, Intel Xeon 6975P-C).", "PBEsol residual resistivity in our DFT code, 3 runs (192 to 193 atoms): 113 to 316 s each on 16 vCPUs (AMD EPYC, Intel Xeon, Intel Xeon 6975P-C).", "RPBE residual resistivity in our DFT code, 3 runs (192 to 193 atoms): 261 to 294 s each on 16 vCPUs (Intel Xeon 6975P-C).", "LAK stresses of the perfect crystal, for its volume, in our DFT code (3 atoms): 10 s on 8 vCPUs (AMD EPYC).", "LAK residual resistivity in our DFT code, 3 runs (192 to 193 atoms): 143 to 494 s each on 16 vCPUs (AMD EPYC, Intel Xeon 6975P-C).", "r²SCAN single point on the perfect supercell in our DFT code, 2 runs (81 to 192 atoms): 11 to 22 s each on 16 vCPUs (AMD EPYC).", "PBEsol single point on the perfect supercell in our DFT code (192 atoms): 18 s on 16 vCPUs (AMD EPYC).", "RPBE single point on the perfect supercell in our DFT code (192 atoms): 20 s on 16 vCPUs (AMD EPYC).", "r²SCAN stresses of the perfect crystal, for its volume, in our DFT code (3 atoms): 10 s on 8 vCPUs (AMD EPYC)."]}